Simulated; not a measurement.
{"formula": "SrAuZnGa2", "space_group": "I-4m2", "property": "orbital make-up of the electronic states", "method": {"name": "r²SCAN, with Löwdin's projections of the states", "program": "our DFT code", "known_error": "In our tests on 61 crystals, our DFT code and VASP agreed within 0.05 eV on a centre and 1 point on a share nine times in ten, but another choice of orbitals often changes a share by 10 to 60% of itself, and typically moves a centre by 0.1 eV, or by 0.3 for an early metal's d and 0.7 for a metal's p."}, "notes": ["Our DFT code projects the states on free atoms' orbitals, made orthogonal by Löwdin's method, and our own script averages over energy, so counts and shares are approximate.", "A shell's centre is the mean energy of the middle 80% of its filled states, over all its element's atoms, and its marks are the means around their 10% and 90% points. Its count includes its share of the bonds, so a formally empty shell has one too.", "In our tests against measurement (in arXiv:1505.05245 and arXiv:2007.11150), r²SCAN put the d states of Zn and Cd 1.6 to 3.2 eV too high.", "Energies are from the Fermi level, and states are counted down to −12 eV, or −17 for Zn 3d, Ga 4s and Ga 4p. A shell may have gaps between its marks, so its centre is a mean and needn't be a level. Weight in a distant band can pull a mark far out, and the centre too.", "Densities of states are of both spins, and are converged to about 5%, except beside narrow peaks and in dips. Those at the Fermi level are averaged over about 0.1 eV, so beside a steep edge they take in its tail.", "The rest of the states lies in shells that aren't named, such as most elements' outer s, or in no orbital, as between the atoms. Most metals' empty p shells aren't projected on, so their neighbours' counts and shares take in part of that weight.", "The empty d shell of Sr is projected on for the shares, and not for the counts.", "The d shell of Sr is wide enough to take in part of the neighbours' states, so its weight at the Fermi level can be too high.", "These states are calculated without spin–orbit coupling, which would split Au 5d."], "values": {"filled_shells": {"Au 5d": {"electrons_per_atom": 9.6, "centre_eV": -4.95, "lower_mark_eV": -6.0, "upper_mark_eV": -3.6}, "Zn 3d": {"electrons_per_atom": 10.0, "centre_eV": -7.45, "lower_mark_eV": -7.8, "upper_mark_eV": -7.0}, "Ga 4s": {"electrons_per_atom": 1.4, "centre_eV": -6.42, "lower_mark_eV": -8.8, "upper_mark_eV": -1.6}, "Ga 4p": {"electrons_per_atom": 2.9, "centre_eV": -2.62, "lower_mark_eV": -6.5, "upper_mark_eV": -0.4}}, "states_at_the_fermi_level_per_eV_per_atom": 0.41, "mean_states_per_eV_per_atom_in_ranges_from_the_fermi_level": {"−1.5 to 0 eV": 0.44, "−0.3 to 0 eV": 0.43, "0 to 0.3 eV": 0.39, "0 to 1.5 eV": 0.31}, "shares_at_the_fermi_level_percent": {"Ga 4p": 53, "Sr 4d": 25, "Au 5d": 6, "Ga 4s": 5, "Zn 3d": 1, "the rest": 11}, "states_at_the_fermi_level_per_eV_per_atom_of_its_element": {"Sr 4d": 0.51, "Au 5d": 0.12, "Zn 3d": 0.014, "Ga 4s": 0.052, "Ga 4p": 0.54}}, "structure": {"cell": {"a": 4.433, "c": 10.591}, "sites": [["Sr", "2a", 0, 0, 0], ["Au", "2c", 0, 0.5, 0.25], ["Zn", "2d", 0, 0.5, 0.75], ["Ga", "4e", 0, 0, 0.3781]], "relaxed_in": "r²SCAN", "starting_structure": "a calculated one from the Alexandria database"}, "ground_state": {"method": "r²SCAN", "program": "our DFT code", "energy_above_hull_meV_per_atom": 33, "magnetic_order": "none"}, "notes_on_the_results": {"notes": ["Within 1.5 eV of the Fermi level the density of states, per eV and atom and averaged over about 0.1 eV, is highest (0.52) at −0.55 eV. It stays above half of that from −2.38 to +1.23 eV, which reaches beyond those 1.5 eV. Within 1.5 eV of the Fermi level it is lowest (0.22) at the upper end of that range."]}, "run_times": {"this_property": ["Our DFT code, r²SCAN single point with density of states, 2 runs (5 atoms, 9×9×9 k-mesh, 16×16×16 k-mesh for the density of states): 64 to 68 s each on 4 vCPUs (AMD EPYC).", "Of these, the runs added for the analysis of the shells (methods run: r²SCAN) used 4.3 vCPU-minutes.", "Of these, the runs added for the analysis of the Fermi level (methods run: r²SCAN) used 4.5 vCPU-minutes.", "A calculation may also rest on runs that weren't added for it."]}}